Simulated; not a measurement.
{"property": "migration barrier of a dopant or an impurity", "host": "Al2O3", "host_structure": "θ-phase", "guest": "N", "defect": "interstitial N", "charge": -1, "unpaired_electrons": 0, "choice_of_charge": "A rough first look in r²SCAN tried the charges +3, +1, −1 and −3. This one was taken as the lowest of those over part of the gap. It needn't be the stable one at a given Fermi level.", "definition": "The highest point of the lowest path that was found on which the guest can travel without end in at least one direction, counted from the defect's lowest form (a form is a relaxed local minimum), at a fixed charge and spin. As for diffusion in equilibrium, the path needn't pass through that form, though a guest that starts there has to get out of it first. The guest may take a host atom's site while that atom stays beside it (within 3.3 Å for the lowest form, unless the path has a lower one, and about 4.7 Å on the way, or 0.3 Å more in the larger cell). It leaves out the energy to form the defect, and any trapping at others.", "method": "Plane-wave PAW DFT in our DFT code, on the host's r²SCAN lattice, with the supercell fixed and all atoms free. Forms were relaxed from many starts and joined by climbing-image elastic bands, in r²SCAN at 420 eV, in 100 sites with one mean-value k-point. The search then went on from its low forms and hops in 240 sites with the Γ point. In all it took 127 relaxations and 102 bands in r²SCAN. r²SCAN's barrier is from single points on the deciding structures, at 520 eV with one mean-value k-point. HSE06's adds to each of those the change from r²SCAN to HSE06 in the 100-site cell, where both relaxed the forms and the bands. HSE06 had no search of its own. The barrier has no spin polarisation. Single points at 420 eV, with the searches' k-points, then tested the lowest form and the highest saddle against r²SCAN's triplet and, if that lay under 2.5 eV above, against a start with opposite spins. Warnings about magnetism can come from those. A charged cell has a uniform background, and no correction, which would nearly cancel in a barrier. There is no zero-point, thermal, spin–orbit or added dispersion term.", "known_errors": "Against measured barriers of interstitials, r²SCAN missed 13 in covalent semiconductors, mostly silicon, by 0.11 eV on average (at worst 0.75 too low); 5 of H, Li and He in TiO₂, SnO₂ and In₂O₃ by 0.42 eV on average (at worst 1.15 too low); and 10 loosely measured ones, most in nitrides, by 0.43 eV on average (at worst 1.15 too low). HSE06 did about as well. None was of a halogen or in HfO₂, ZrO₂ or Al₂O₃, and a measured barrier can include trapping or be along a harder direction. The search can miss a lower form or path. A second one, with other random starts and twice the effort, moved 3 of 97 barriers by over 0.1 eV. VASP, on the same structures, came within 0.02 eV of 18 r²SCAN barriers of closed-shell defects in hosts with a gap, on average, and 0.11 at worst.", "migration_barrier_eV": {"r2SCAN": 0.91, "HSE06": 1.14}, "r2SCAN_barrier_is_for_travel": "along [0 1 0]", "directions": {"about": "These are r²SCAN's as relaxed, and those by extent count from form A. Directions and planes are in the conventional cell, and stand for their equivalents, which together may span more dimensions than one path does. All but the lowest had a lighter search, and so are upper bounds.", "r2SCAN_barriers_by_extent_of_travel_eV": {"along [0 1 0]": 0.91, "within the (2 0 -1) plane": 2.69, "in all three dimensions": 2.98}}, "path": {"about": "Structures and energies here are r²SCAN's as relaxed, before the final single points, and energies count from form A. A letter stands for all of a form's copies by symmetry, and a hop may be taken either way. Up to five of the lowest forms are listed, with those on the path. Other atoms than those named may lie well off their sites.", "forms": {"A": {"r2SCAN_energy_eV": 0.0, "is": "N on a site of O, with a displaced O atom 1.4 Å from it. Nearest to the guest are 1 O at 1.45 Å and 3 Al at 1.85 to 1.93 Å."}, "B": {"r2SCAN_energy_eV": 0.72, "is": "N between the sites. Nearest to the guest are 1 O at 1.53 Å, 1 Al at 1.87 Å and 2 Al at 2.09 to 2.10 Å."}, "C": {"r2SCAN_energy_eV": 0.92, "is": "N 1.0 Å from a site of O. Nearest to the guest are 1 O at 1.51 Å and 2 Al at 1.87 to 1.92 Å."}, "D": {"r2SCAN_energy_eV": 1.12, "is": "N 0.6 Å from a site of O, with a displaced O atom 1.5 Å from it. Nearest to the guest are 1 O at 1.47 Å and 3 Al at 1.85 to 1.90 Å."}, "E": {"r2SCAN_energy_eV": 1.5, "is": "N 0.9 Å from a site of O. Nearest to the guest are 1 O at 1.49 Å and 2 Al at 1.78 to 1.83 Å."}}, "hops": [{"hop": 1, "between": ["B", "B"], "largest_moves": "N by 1.5 Å", "r2SCAN_energies_along_it_eV": [0.72, 0.81, 0.91, 0.81, 0.72], "is_the_highest": true}], "a_sequence_of_hops_that_repeats": [1], "at_the_highest_saddle": "Nearest to the guest are 2 O at 1.88 Å and 2 Al at 1.89 Å.", "r2SCAN_top_of_the_lowest_path_found_that_passes_through_A_as_relaxed_eV": 1.22}, "r2SCAN_as_relaxed_by_sites_in_the_supercell_eV": {"100": 0.94, "240": 0.91, "100, for the larger cell's form and saddle": 0.94}, "structures": {"about": "The cells are the host's r²SCAN ones. The atoms are those within 4.5 Å of the guest, in Å from it, as r²SCAN relaxed them. The saddle needn't lie beside the lowest form.", "space_group": "C2/m (12)", "conventional_cell_ang": [[11.807, 0.0, 0.0], [0.0, 2.909, 0.0], [-1.365, 0.0, 5.451]], "supercell_ang": [[2.729, 8.728, -10.903], [2.729, -8.728, -10.903], [-13.171, 0.0, 5.451]], "lowest_form": ["N 0.00 0.00 0.00", "O 1.45 0.00 -0.05", "Al -0.46 0.00 -1.79", "Al -0.38 1.49 1.16", "Al -0.38 -1.49 1.16", "O -0.54 0.00 2.53", "O -2.21 -1.45 0.76", "O -2.21 1.45 0.76", "O 1.44 -1.53 1.83", "O 1.44 1.53 1.83", "O -1.39 -1.47 -2.07", "O -1.39 1.47 -2.07", "O -0.03 -2.92 -0.04", "O -0.03 2.92 -0.04", "Al 2.62 1.37 0.42", "Al 2.62 -1.37 0.42", "O 0.87 0.00 -3.00", "Al -3.15 0.00 0.47", "O 2.56 1.57 -1.36", "O 2.56 -1.57 -1.36", "Al 1.28 0.00 3.13", "Al -0.43 -2.91 -1.75", "Al -0.43 2.91 -1.75", "Al 2.70 0.00 -2.36", "O -3.53 0.00 -1.24", "O 3.73 0.00 0.77", "O -0.55 -2.94 2.46", "O -0.55 2.94 2.46", "Al -1.84 0.00 3.73", "Al -3.22 -1.46 -2.38", "Al -3.22 1.46 -2.38", "O 0.85 -2.92 -3.02", "O 0.85 2.92 -3.02", "Al -3.14 -2.91 0.46", "Al -3.14 2.91 0.46", "Al 1.31 -2.91 3.10", "Al 1.31 2.91 3.10"], "highest_saddle": ["N 0.00 0.00 0.00", "O 1.54 -0.78 -0.76", "O -1.54 0.78 0.76", "Al -1.42 0.66 -1.06", "Al 1.42 -0.66 1.06", "Al -1.55 -0.77 1.78", "Al 1.55 0.77 -1.78", "O 0.27 -0.76 2.49", "O -0.27 0.76 -2.49", "O 1.27 2.26 -0.66", "O -1.27 -2.26 0.66", "Al 1.54 2.15 1.07", "Al -1.54 -2.15 -1.07", "O 2.51 0.72 1.40", "O -2.51 -0.72 -1.40", "O 0.27 2.18 2.36", "O -0.27 -2.18 -2.36", "Al 1.58 -2.23 -1.83", "Al -1.58 2.23 1.83", "O 2.46 -2.12 1.40", "O -2.46 2.12 -1.40", "O 1.70 -0.74 -3.20", "O -1.70 0.74 3.20", "O 3.40 0.77 -1.47", "O -3.40 -0.77 1.47", "Al 0.12 0.71 3.77", "Al -0.12 -0.71 -3.76", "O 1.22 -3.64 -0.61", "O -1.22 3.64 0.61", "Al 1.59 -3.61 1.11", "Al -1.59 3.61 -1.11", "O 1.70 2.21 -3.14", "O -1.70 -2.21 3.14", "O 3.42 -2.23 -1.48", "O -3.42 2.23 1.48", "Al 0.14 -2.18 3.76", "Al -0.14 2.18 -3.76", "Al 1.55 3.68 -1.76", "Al -1.55 -3.68 1.76", "O 0.30 -3.66 2.37", "O -0.30 3.66 -2.37", "Al 4.25 -0.72 -1.13", "Al -4.25 0.72 1.13"]}, "warnings_in_any_run_including_those_set_aside": {"cutoff_below_recommended": "The cutoff of 420 eV is below the recommended 500 eV.", "barrier_in_doubt": "The path is highest at an end point, so it has no barrier, to the accuracy of force_tolerance.", "neb_end_point": "The last end point is at least 0.038 eV higher than another geometry on the same side of the energy maximum, so the barrier from this end point is underestimated.", "lost_moment": "An atom or the cell lost its initial magnetic moment."}, "run_times": ["a first look at one charge, with several r²SCAN relaxations side by side, in our DFT code (101 atoms): 176 s on 16 vCPUs (AMD EPYC).", "a stretch of the search, which is many r²SCAN relaxations and elastic bands, in our DFT code, 3 runs (101 to 241 atoms): 251 to 6,265 s each on 16 vCPUs (AMD EPYC).", "r²SCAN single point, in our DFT code, 2 runs (101 atoms): 14 to 17 s each on 16 vCPUs (AMD EPYC).", "r²SCAN single point, at the higher cutoff and on the finer mesh, in our DFT code, 3 runs (241 atoms): 31 to 35 s each on 16 vCPUs (AMD EPYC).", "relaxations in r²SCAN and then in HSE06, in our DFT code (101 atoms): 50 s on 16 vCPUs (AMD EPYC).", "elastic bands in r²SCAN and then in HSE06, with their ends' relaxations, in our DFT code, 2 runs (101 atoms): 243 to 262 s each on 16 vCPUs (AMD EPYC).", "HSE06 single point, in our DFT code (101 atoms): 43 s on 16 vCPUs (AMD EPYC).", "r²SCAN single points that test a closed shell against spin-polarised states, in our DFT code, 3 runs (101 to 241 atoms): 43 to 101 s each on 16 vCPUs (AMD EPYC)."]}